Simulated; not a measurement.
{"formula": "Ca2AgIn5", "space_group": "I4/mmm", "property": "orbital make-up of the electronic states", "method": {"name": "r²SCAN, with Löwdin's projections of the states", "program": "our DFT code", "known_error": "In our tests on 61 crystals, our DFT code and VASP agreed within 0.05 eV on a centre and 1 point on a share nine times in ten, but another choice of orbitals often changes a share by 10 to 60% of itself, and typically moves a centre by 0.1 eV, or by 0.3 for an early metal's d and 0.7 for a metal's p."}, "notes": ["Our DFT code projects the states on free atoms' orbitals, made orthogonal by Löwdin's method, and our own script averages over energy, so counts and shares are approximate.", "A shell's centre is the mean energy of the middle 80% of its filled states, over all its element's atoms, and its marks are the means around their 10% and 90% points. Its count includes its share of the bonds, so a formally empty shell has one too.", "Energies are from the Fermi level, and states are counted down to −12 eV, or −17 for In 5s and In 5p. A shell may have gaps between its marks, so its centre is a mean and needn't be a level. Weight in a distant band can pull a mark far out, and the centre too.", "Densities of states are of both spins, and are converged to about 5%, except beside narrow peaks and in dips. Those at the Fermi level are averaged over about 0.1 eV, so beside a steep edge they take in its tail.", "The rest of the states lies in shells that aren't named, such as most elements' outer s, or in no orbital, as between the atoms. Most metals' empty p shells aren't projected on, so their neighbours' counts and shares take in part of that weight.", "The empty d shell of Ca is projected on for the shares, and not for the counts.", "The d shell of Ca is wide enough to take in part of the neighbours' states, so its weight at the Fermi level can be too high.", "These states are calculated without spin–orbit coupling, which would split In 5p."], "structure": {"cell": {"a": 6.506, "c": 9.34}, "sites": [["Ca", "4c", 0, 0.5, 0], ["Ag", "2a", 0, 0, 0], ["In", "2b", 0, 0, 0.5], ["In", "8f", 0.25, 0.25, 0.25]], "relaxed_in": "r²SCAN", "starting_structure": "a calculated one from the Alexandria database"}, "values": {"filled_shells": {"Ag 4d": {"electrons_per_atom": 9.8, "centre_eV": -4.72, "lower_mark_eV": -5.2, "upper_mark_eV": -4.1}, "In 5s": {"electrons_per_atom": 1.3, "centre_eV": -5.12, "lower_mark_eV": -8.0, "upper_mark_eV": -1.6}, "In 5p": {"electrons_per_atom": 2.3, "centre_eV": -2.57, "lower_mark_eV": -6.6, "upper_mark_eV": -0.4}}, "states_at_the_fermi_level_per_eV_per_atom": 0.46, "mean_states_per_eV_per_atom_in_ranges_from_the_fermi_level": {"−1.5 to 0 eV": 0.47, "−0.3 to 0 eV": 0.47, "0 to 0.3 eV": 0.41, "0 to 1.5 eV": 0.42}, "shares_at_the_fermi_level_percent": {"In 5p": 56, "Ca 3d": 28, "In 5s": 9, "Ag 4d": 2, "the rest": 6}, "states_at_the_fermi_level_per_eV_per_atom_of_its_element": {"Ca 3d": 0.51, "Ag 4d": 0.067, "In 5s": 0.063, "In 5p": 0.41}}, "ground_state": {"method": "r²SCAN", "program": "our DFT code", "energy_above_hull_meV_per_atom": 103, "magnetic_order": "none"}, "notes_on_the_results": {"notes": ["Within 1.5 eV of the Fermi level the density of states, per eV and atom and averaged over about 0.1 eV, is highest (0.52) at −0.35 eV. Within 1.5 eV of the Fermi level it is lowest (0.35) at +0.60 eV."]}, "run_times": {"this_property": ["Our DFT code, r²SCAN single point with density of states, 2 runs (8 atoms, 8×8×8 k-mesh, 14×14×14 k-mesh for the density of states): 12 to 25 s each on 16 vCPUs.", "Of these, the runs added for the analysis of the shells (methods run: r²SCAN) used 6.7 vCPU-minutes.", "Of these, the runs added for the analysis of the Fermi level (methods run: r²SCAN) used 3.2 vCPU-minutes.", "A calculation may also rest on runs that weren't added for it."]}}